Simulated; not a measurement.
{"formula": "CdZn2S3", "space_group": "Cc", "property": "electronic permittivity and Born charges", "method": {"name": "HSE06 perturbation theory, with the ions held, on the structure from r²SCAN", "program": "dft", "known_error": "In our tests of HSE06 on 19 crystals without moments, the electronic permittivity was typically 2% from the measured one, and at worst 35% too low."}, "notes": ["Those differ slightly, which adds to the error of any difference between the runs, and can by itself fail a check.", "The indices and the reflectance, at normal incidence, hold well below the gap and above the vibrations, and the polarisability is by Clausius and Mossotti's relation. A single permittivity is a mean over directions, and the single index and the reflectance follow from the mean electronic permittivity. The principal indices are listed lowest first, and the birefringence is their spread.", "Tensors have x along a and y in the plane of a and b, and a Born tensor is that of the atom at its site's listed position, with a row for each direction of the field. An element's sites are numbered in the structure's order.", "The structure's stability wasn't tested in HSE06.", "The remaining notes are on the crystal's structure and ground state.", "The gap in r²SCAN is typically 20 to 30% too narrow, by our tests."], "caution": "Some of these results are doubtful; see the notes after them.", "values": {"electronic_permittivity": 5.18, "refractive_index": 2.28, "principal_refractive_indices": [2.268, 2.28, 2.28], "birefringence": 0.013, "reflectance_below_the_gap": 0.152, "electronic_polarisability_Å3_per_formula_unit": 17.8, "electronic_permittivity_tensor": [[5.19, 0, 0.02], [0, 5.2, 0], [0.02, 0, 5.16]], "born_charges_e": [{"site": "Cd", "mean": 2.15, "tensor": [[2.15, 0, 0.04], [-0.01, 2.18, -0.02], [0.02, 0.04, 2.11]]}, {"site": "Zn1", "mean": 2.04, "tensor": [[2.05, 0.05, -0.07], [-0.04, 2.01, -0.01], [-0.06, 0.01, 2.04]]}, {"site": "Zn2", "mean": 2.04, "tensor": [[2.02, 0.05, 0.06], [-0.04, 2.05, -0.03], [0.06, 0.05, 2.05]]}, {"site": "S1", "mean": -2.07, "tensor": [[-2.0, 0.01, 0.04], [0.01, -2.12, -0.01], [0.06, 0.01, -2.1]]}, {"site": "S2", "mean": -2.07, "tensor": [[-2.09, 0.09, -0.04], [0.08, -2.02, -0.05], [-0.04, 0, -2.1]]}, {"site": "S3", "mean": -2.08, "tensor": [[-2.14, 0.07, -0.01], [0.07, -2.11, -0.04], [-0.04, -0.02, -2.0]]}]}, "structure": {"cell": {"a": 6.787, "b": 11.804, "c": 6.76, "beta": 109.08}, "sites": [["Cd", "4a", 0, 0.0869, 0], ["Zn", "4a", 0.0004, 0.417, 0.0028], ["Zn", "4a", 0.0017, 0.2547, 0.5038], ["S", "4a", 0.1053, 0.4185, 0.3696], ["S", "4a", 0.1357, 0.2625, 0.8717], ["S", "4a", 0.1386, 0.0947, 0.3946]], "relaxed_in": "r²SCAN", "starting_structure": "a calculated one from the Alexandria database"}, "ground_state": {"method": "r²SCAN", "program": "dft", "energy_above_hull_meV_per_atom": 10, "magnetic_order": "none"}, "notes_on_the_results": {"notes": ["The field's k-mesh was a little too coarse. So HSE06's response is corrected by two thirds of the change that r²SCAN shows from that mesh to a converged one, since HSE06's electronic permittivity changed by about that share in our tests. Uncorrected, the mean electronic permittivity is 5.08."]}, "run_times": {"this_property": ["HSE06 single point (12 atoms, 3×3×3 k-mesh): 24 s on 16 vCPUs (AMD EPYC).", "HSE06 DFPT permittivity and Born charges with their ground state (12 atoms, 3×3×3 k-mesh): 12 min on 16 vCPUs (AMD EPYC).", "r²SCAN DFPT permittivity and Born charges with their ground state (12 atoms, 3×3×3 k-mesh): 51 s on 16 vCPUs (AMD EPYC).", "r²SCAN DFPT permittivity and Born charges with their ground state (12 atoms, 4×4×4 k-mesh, further k-points of its own for the field's response): 38 s on 16 vCPUs (AMD EPYC).", "Together these used 3.6 vCPU-hours."]}}